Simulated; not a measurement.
{"formula": "MgCu4Sn", "space_group": "F-43m", "property": "pair of antisites", "of": {"defect": "Mg and Sn on each other's sites", "charge": 0}, "method": {"name": "r²SCAN supercell, relaxed in a fixed cell", "program": "dft", "known_error": "It wasn't checked against measurement; in our tests larger cells changed it by up to 0.52 eV, and may change it by more where the two atoms aren't neighbours or leave their sites."}, "notes": ["Two nearby atoms of unlike elements, from among Cu, Mg and Sn, were exchanged in a supercell of 48 atoms that repeats every 9.9 Å, and all atoms were relaxed in the fixed cell.", "The values leave out spin–orbit coupling."], "structure": {"cell": {"a": 6.989}, "sites": [["Mg", "4a", 0, 0, 0], ["Cu", "16e", 0.6255, 0.6255, 0.6255], ["Sn", "4c", 0.25, 0.25, 0.25]], "relaxed_in": "r²SCAN", "starting_structure": "a calculated one from the Materials Project"}, "values": {"energy_to_exchange_two_nearby_atoms_eV": 1.02}, "ground_state": {"method": "r²SCAN", "program": "dft", "energy_above_hull_meV_per_atom": 0, "magnetic_order": "none"}, "notes_on_the_results": {"notes": ["The cheapest pair is Mg–Sn (3.03 Å), whose exchange takes 1.02 eV.", "The mean distance to the atoms that were nearest to each site goes from 2.93 to 2.95 Å with Sn on Mg's site (12 Cu, 3 Sn and 1 Mg, which end at 2.84 to 3.14 Å) and from 2.93 to 2.90 Å with Mg on Sn's site (1 Sn, 3 Mg and 12 Cu, which end at 2.81 to 2.98 Å).", "The final run's finer k-points lowered the swap's energy by 0.10 eV, which is included. A learned potential (PET-OMat) gave DFT its first guesses, and found no other low minimum by pushing the atoms around this pair, leaving aside any in which it goes back. Also relaxed: Cu–Sn (2.90 Å), 0.29 eV higher; Cu–Mg (2.90 Å), 0.29 eV higher. That comparison is only on the relaxation's coarser k-points."]}, "run_times": {"this_property": ["The learned potential PET-OMat, relaxations of a supercell with an antisite pair (48 atoms, 3 defect positions): 26 s on 16 vCPUs (AMD EPYC).", "r²SCAN relaxation in a fixed cell, 4 runs (48 atoms, 3×3×3 k-mesh): from 38 s (3 steps) to 76 s (4 steps) on 16 vCPUs (Intel Xeon), summing to 3.8 min.", "r²SCAN single point, 7 runs (48 atoms): from 36 s (3×3×3 k-mesh, spin-polarised) to 2.7 min (6×6×6 k-mesh) on 16 vCPUs, summing to 9.6 min.", "r²SCAN single point, 2 runs (6 atoms): 7 s (6×6×6 k-mesh) and 17 s (12×12×12 k-mesh) on 4 vCPUs (Intel Xeon).", "Together these used 3.7 vCPU-hours.", "Its runs, timed or not, include those on the perfect crystal."]}}